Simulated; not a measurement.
{"formula": "OsSi", "space_group": "Pm-3m", "property": "optical response and colour of a metal", "method": {"name": "r²SCAN", "program": "dft", "known_error": "In our tests on 21 metals, its reflectance near 633 nm missed the measured one by 4 percentage points in the median, but by 19 to 28 in copper, TiN and AuAl₂, and in an earlier test by 38 in VN."}, "notes": ["The spectrum is that of independent particles, without local fields or spin–orbit coupling. The free electrons' damping isn't calculated, but taken as 0.1 eV. The transitions between bands are smeared by 0.1 eV, and their lifetimes, which would smooth peaks and dips, are left out.", "A reflectance is a flat surface's at normal incidence, and the colour is that of its mirror reflection in daylight. They and ε are means over polarisations. The film is free-standing and has that mean ε, and the sunlight is AM1.5G. The sphere is far smaller than the wavelength, and a value for a range is a mean over photon energy.", "The lowest plasmon is taken as the first energy at which ε₁ rises through zero with an ε₂ under 2, or under 5 if that zero is sharp. The strongest peak of energy loss can lie far higher.", "The remaining notes are on the crystal's structure and ground state.", "A real form can lie above another if it is made at high pressure or temperature. DFT can also misrank two forms, as r²SCAN puts rutile above anatase, and hcp Co above bcc."], "caution": "The crystal's structure or ground state is in some doubt; see the notes after the results.", "structure": {"cell": {"a": 2.936}, "sites": [["Os", "1a", 0, 0, 0], ["Si", "1b", 0.5, 0.5, 0.5]], "relaxed_in": "r²SCAN", "starting_structure": "a calculated one from the Materials Project"}, "values": {"unscreened_plasma_energy_of_free_electrons_eV": 6.17, "lowest_plasmon_eV": 1.58, "interband_onset_eV": null, "width_of_clear_window_above_plasmon_eV": 0.0, "reflectance_percent": {"450 nm": 41, "550 nm": 35, "633 nm": 27, "650 nm": 26}, "permittivity_at_633_nm": {"ε1": 8.7, "ε2": 4.0}, "interband_ε2": {"0.5 eV": 35, "0.75 eV": 8.4, "1 eV": 3.6, "1.25 eV": 2.1, "1.5 eV": 1.6, "2 eV": 3.8, "3 eV": 16, "5 eV": 10}, "colour_CIELAB": {"L*": 65, "a*": -4, "b*": -9, "C*": 10}, "sunlight_absorbed_by_an_opaque_piece_percent": 47, "daylight_through_a_10_nm_film_percent": 47, "absorption_of_a_small_sphere_in_water_um2_per_um3": {"400 to 700 nm": 5.9, "700 to 1350 nm": 14}, "mean_interband_ε2_from_800_to_2500_nm": 6.7}, "ground_state": {"method": "r²SCAN", "program": "dft", "energy_above_hull_meV_per_atom": 27, "magnetic_order": "none"}, "notes_on_the_results": {"notes": ["With the transitions between bands, the lowest plasmon lies at 1.58 eV, where the mean ε₁ rises through zero and ε₂, with the free electrons' part, is 2.6. With such a loss a zero counts only if its width is under a fifth of its energy, and this one's width is 0.17 eV, which depends on the assumed damping.", "Up to 8 eV, the mean ε₂ of the transitions between bands has a local peak of 23 at 3.9 eV. It is already over 1 at 0.3 eV, the lowest energy that is looked at, so no onset is given. It is over 1 at the plasmon, so no clear window, in which it would stay under 1, opens there.", "Between 0.5 and 5 eV, a small sphere of it in water absorbs with its most prominent peak at 1.48 eV, where its cross-section for each volume is 57 μm² per μm³ and ε is −3.2 + 2.8i. The sphere's plasmon needs ε₁ near −3.5 and a small ε₂.", "The remaining notes are on the crystal's structure and ground state.", "The crystal lies 27 meV per atom above another structure of this formula, a measured one (COD 1527671) in space group P2_13."]}, "run_times": {"this_property": ["r²SCAN single point with independent-particle optics (2 atoms, 2,916 k-points, 14 empty bands, k·p interpolation between the k-points): 32 s on 4 vCPUs (AMD EPYC)."]}}